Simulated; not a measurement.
{"guest": "Ge", "face": "ZrSi₂(021)", "about": "Ge in place of Zr, from the face inwards. That bears on whether it gathers at the face of a growing film of ZrSi2, or is buried in it. The face was cut from the crystal with a = 3.70, b = 14.79, c = 3.67 Å, with Si outermost.", "method": "Plane-wave PAW DFT in VASP 6.6.1, with its usual datasets at 450 eV. rev-vdW-DF2 made the structures, from the proposals of the learned potential PET-MAD. RPBE, BEEF-vdW and r²SCAN+rVV10 are single points on those, with all lengths scaled to each one's own lattice. The face is an ideal one, in a small cell with no other defect, and energies are electronic unless they say otherwise. The slab is Zr16Si32, 12.2 Å thick with its lowest 16 atoms held, in a cell of 0.61 nm² by 25.7 Å. Its k-mesh is 3×3 for structures and 4×5 shifted for energies, which are extrapolated from a Gaussian smearing of 0.2 eV, and have a dipole correction. The slab's runs have no spin, and each state was tested for a magnet from one start in rev-vdW-DF2. Against rev-vdW-DF2's, lengths are +0.7% in RPBE, +0.0% in BEEF-vdW, -0.2% in r²SCAN+rVV10. The guest is counted from solid Ge, and the atom that it replaces from solid Zr, which needn't be in equilibrium with this compound.", "search": "One Zr atom was replaced in each of 3 of its planes. At each site, PET-MAD relaxed 32 starts up to 1.5 Å off the site, and DFT the lowest one or two that stayed within 2.4 Å of it and left the other atoms on theirs. Any structure in which whole planes of the film had slid was set aside, even if lower, since these values are for the unfaulted film. The guest may be lower between the atoms, on top of the face, or where a neighbour has filled the site, none of which is sought here, and nor is any barrier.", "known_errors": ["Our check against measurements, mostly quoted ones, had only lone atoms in pure metals, with no halogen and only two on a lattice site. It added the interstitials' zero-point energies. For the deepest H's energy against the enthalpy of solution in the bulk, in 14 cases (H), rev-vdW-DF2 was off by a mean 0.11 eV (24% of their mean size), and by 21% in the changes between them, which met our mark. The first figure is 42% in RPBE, 52% in BEEF-vdW and 23% in r²SCAN+rVV10. For the face's state against the deepest, beside the enthalpy of segregation, in 15 cases (C, S, Si and H), rev-vdW-DF2 was off by a mean 0.29 eV (23% of their mean size), and by 56% in the changes between them, which missed our mark. The first figure is 25% in RPBE, 25% in BEEF-vdW and 30% in r²SCAN+rVV10. Those on a lattice site were off by 0.70 eV (50%) and 0.75 eV (79%), against measurements that we had marked beforehand as weak.", "In random samples, the differences between a case's states and tops moved by a mean 0.01 eV (1% of their mean size) and at most 0.10 eV, in 174 cases, with two more k-points each way in rev-vdW-DF2. Lone atoms' formation energies then moved by a mean 0.01 eV (1% of their mean size) and at most 0.14 eV, in 171 cases. The Bader charges' grid wasn't tested.", "Our DFT code, a second code with its own datasets, differed on the energies between states and tops by a mean 0.02 eV (1% of their mean size) and at most 0.14 eV, in 122 cases, and in r²SCAN+rVV10 by a mean 0.02 eV (1% of their mean size) and at most 0.15 eV, in 122 cases. It didn't repeat the formation energies.", "On lattice sites, a larger slab moved those differences in rev-vdW-DF2 by a mean 0.11 eV (13% of their mean size) and at most 0.53 eV, in 18 cases, and the formation energies by a mean 0.09 eV (5% of their mean size) and at most 0.59 eV, in 20 cases.", "Between the atoms, a larger slab moved those differences in rev-vdW-DF2 by a mean 0.08 eV (4% of their mean size) and at most 0.37 eV, in 9 cases, and the formation energies by a mean 0.05 eV (4% of their mean size) and at most 0.20 eV, in 9 cases.", "With three times the starts, on the same potential, 1 of 119 states and 1 of 15 tops were new or over 0.05 eV lower."], "sites": [{"site_under_the_outermost_atoms_Å": 1.1, "the_guest_lies": "beside or over the vacancy, rather than in it", "formation_energy_eV": {"rev-vdW-DF2": 3.3, "RPBE": 3.32, "BEEF-vdW": 3.39, "r²SCAN+rVV10": 3.78, "range": "0.48 eV, 14% of their mean size", "signs": "agree"}, "energy_over_that_at_4.6_Å_eV": {"rev-vdW-DF2": -1.2, "RPBE": -1.12, "BEEF-vdW": -1.23, "r²SCAN+rVV10": -1.25, "range": "0.13 eV, 11% of their mean size", "signs": "agree"}, "in_rev-vdW-DF2": {"move_off_the_site_Å": 1.21, "height_over_the_clean_face's_outermost_atoms_Å": -0.16, "nearest_neighbours_Å": {"Si": [2.46, 2.58, 2.61, 2.73]}, "bader_charge_e": -0.07, "largest_move_of_a_film_atom_Å": 0.75, "it_and_its_neighbours_Å": "Ge 0.00 0.00 -0.16; Si -2.43 0.08 -0.52; Si 1.17 2.30 -0.04; Si 2.52 -0.67 0.00; Si -1.28 -1.57 -1.99"}}, {"site_under_the_outermost_atoms_Å": 4.3, "the_guest_lies": "in the site", "formation_energy_eV": {"rev-vdW-DF2": 4.62, "RPBE": 4.55, "BEEF-vdW": 4.72, "r²SCAN+rVV10": 5.16, "range": "0.61 eV, 13% of their mean size", "signs": "agree"}, "energy_over_that_at_4.6_Å_eV": {"rev-vdW-DF2": 0.12, "RPBE": 0.11, "BEEF-vdW": 0.1, "r²SCAN+rVV10": 0.13, "range": "0.03 eV, 26% of their mean size", "signs": "agree"}, "in_rev-vdW-DF2": {"move_off_the_site_Å": 0.48, "height_over_the_clean_face's_outermost_atoms_Å": -4.15, "nearest_neighbours_Å": {"Si": [2.51, 2.65, 2.65, 2.69, 2.7, 2.89, 2.93, 2.93]}, "bader_charge_e": 0.05, "largest_move_of_a_film_atom_Å": 0.18, "it_and_its_neighbours_Å": "Ge 0.00 0.00 -4.15; Si -2.39 -0.54 -3.57; Si 0.08 1.89 -2.30; Si 0.86 -1.69 -2.29; Si -1.89 1.53 -5.30; Si -1.07 -2.20 -5.31; Si -0.62 -0.14 -6.96; Si 1.49 2.11 -5.52; Si 2.24 -1.28 -5.54"}}, {"site_under_the_outermost_atoms_Å": 4.6, "the_guest_lies": "in the site", "formation_energy_eV": {"rev-vdW-DF2": 4.5, "RPBE": 4.43, "BEEF-vdW": 4.61, "r²SCAN+rVV10": 5.04, "range": "0.61 eV, 13% of their mean size", "signs": "agree"}, "in_rev-vdW-DF2": {"move_off_the_site_Å": 0.48, "height_over_the_clean_face's_outermost_atoms_Å": -4.32, "nearest_neighbours_Å": {"Si": [2.6, 2.62, 2.62, 2.74, 2.76, 2.77, 2.87, 2.89]}, "bader_charge_e": 0.03, "largest_move_of_a_film_atom_Å": 0.25, "it_and_its_neighbours_Å": "Ge 0.00 0.00 -4.32; Si 1.14 2.23 -3.61; Si 2.36 0.51 -5.32; Si 1.98 -1.57 -3.63; Si 0.67 0.13 -1.67; Si -2.18 1.33 -3.27; Si -1.38 -2.16 -3.27; Si -0.67 1.65 -6.58; Si 0.11 -1.82 -6.57"}}], "doubts": ["Some of these results are doubtful; see the notes after them."], "notes_on_the_results": {"doubts": ["The state at 1.1 Å isn't the lowest that was found. A structure with one of the film's atoms moved by over 1.5 Å lies 0.14 eV lower, in rev-vdW-DF2 on the structures' mesh, and such structures weren't sought for themselves.", "The state at 4.6 Å isn't the lowest that was found. A structure with one of the film's atoms moved by over 1.5 Å lies 0.56 eV lower, in rev-vdW-DF2 on the structures' mesh, and such structures weren't sought for themselves."]}, "run_times": ["rev-vdW-DF2 single points on a crystal at several volumes in VASP, 3 runs (2 to 6 atoms): 289 to 877 s each on 16 vCPUs (AMD EPYC, Intel Xeon).", "RPBE single points on a crystal at several volumes in VASP, 3 runs (2 to 6 atoms): 40 to 248 s each on 16 vCPUs (AMD EPYC, Intel Xeon).", "BEEF-vdW single points on a crystal at several volumes in VASP, 3 runs (2 to 6 atoms): 356 to 932 s each on 16 vCPUs (AMD EPYC, Intel Xeon).", "r²SCAN+rVV10 single points on a crystal at several volumes in VASP, 3 runs (2 to 6 atoms): 207 to 2,069 s each on 16 vCPUs (AMD EPYC).", "a search with the learned potential PET-MAD, 4 runs (48 atoms): 32 to 45 s each on 16 vCPUs (AMD EPYC, Intel Xeon).", "rev-vdW-DF2 relaxation of a slab in VASP, with the learned potential PET-MAD choosing the steps, 7 runs (48 atoms): 374 to 1,912 s each on 16 vCPUs (AMD EPYC, Intel Xeon).", "rev-vdW-DF2 single point on a slab in VASP, with Bader's charges by critic2, 4 runs (48 atoms): 431 to 909 s each on 16 vCPUs (AMD EPYC, Intel Xeon).", "RPBE, BEEF-vdW and r²SCAN+rVV10 single points on a slab in VASP, 4 runs (48 atoms): 1,363 to 4,207 s each on 16 vCPUs (AMD EPYC).", "rev-vdW-DF2 test for spin in VASP, 4 runs (48 atoms): 939 to 3,762 s each on 16 vCPUs (AMD EPYC, Intel Xeon)."]}